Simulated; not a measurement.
{"formula": "Gd4Sb3", "space_group": "I-43d", "property": "relaxed structure and formation energy", "method": {"name": "r²SCAN+rVV10", "program": "dft", "known_error": "On compounds with a large volume per atom in our tests, it missed measured formation enthalpies by 0.06 eV per atom and volumes by 1.7% on average. Its competing phases and elements may have used one too. Put on one zero, their energies agreed within 0.13 meV per atom in nine of ten, but about one magnetic run in fifty ended in another state."}, "notes": ["A learned potential took the relaxation's first steps, and DFT finished it. No distortion of lower symmetry was looked for, except any that an order of spins or orbitals brings, so the crystal may be unstable against one.", "The values with spin–orbit coupling rest on a further run, with no atom moved and the spins started along c. All the others leave it out.", "The hull is built from a list of measured and predicted phases of these elements, in the same method. Most of those were relaxed by a learned potential and then loosely by DFT, which in a few left the potential's cell as it was.", "Our list of phases has no other structure of this formula, so none was compared."], "caution": "Some of these results are doubtful; see the notes after them.", "values": {"formation_energy_eV_per_atom": -1.25, "energy_above_hull_meV_per_atom": 0, "cohesive_energy_eV_per_atom": 4.9, "band_gap_eV": 0.0, "states_at_fermi_level_per_eV_per_atom": 0.15, "unenhanced_sommerfeld_coefficient_mJ_per_K2_per_mol_of_atoms": 0.35, "density_g_per_cm3": 8.3, "volume_Å3_per_atom": 28.41, "magnetic_order": "ferromagnetic", "kind_of_order_is_decided_in_this_method": true, "net_moment_μB_per_formula_unit": 31.0, "formation_energy_with_spin_orbit_eV_per_atom": -1.253, "band_gap_with_spin_orbit_eV": 0.0, "states_at_fermi_level_with_spin_orbit_per_eV_per_atom": 0.15, "dimensions_of_bonding": 3, "is_polar": false, "nearest_neighbours_Å": {"Gd–Sb": 3.11}, "neighbours": {"Gd": "6 Sb (3 at 3.11 and 3 at 3.31 Å) and 3 Gd at 3.54 Å", "Sb": "8 Gd (4 at 3.11 and 4 at 3.31 Å)"}, "lowest_mixture_of_other_formulas": [{"formula": "Gd5Sb3", "space_group": "P6_3/mcm", "share_of_atoms": 0.571, "formation_energy_eV_per_atom": -1.117, "structure_is_by_analogy": true}, {"formula": "GdSb", "space_group": "Fm-3m", "share_of_atoms": 0.429, "formation_energy_eV_per_atom": -1.355, "structure_is_from": "the Materials Project"}], "energy_above_that_mixture_meV_per_atom": -31}, "measured": ["The measured enthalpy of formation is −1.202 ± 0.021 eV per atom, at 300 K, by calorimetry, taken here to be of the form with space group I-43d (Borzone et al., Intermetallics, 2000).", "The measured magnetic order is ferromagnetic (quoted on the web site sciforum.net).", "A measured enthalpy of formation is usually for about 298 K, and from the elements in their standard states. It includes zero-point motion and the heat that the compound and its elements take up from 0 K, which a calculated formation energy leaves out.", "A real order can be non-collinear, or repeat over a longer distance than any of the few arrangements that are calculated.", "Measured: band gap 0 eV (anti-Th3P4 type (anti D7_3), metallic, no gap).", "Measured: formation enthalpy -811.8 kJ/mol, or -1.202 eV/atom (powder, 300 K, calorimetry).", "Measured: formation enthalpy -811.8 kJ/mol (powder, 300 K, calorimetry)."], "structure": {"cell": {"a": 9.265}, "sites": [["Gd", "16c", 0.0735, 0.0735, 0.0735], ["Sb", "12a", 0.375, 0, 0.25]], "relaxed_in": "r²SCAN+rVV10", "before_relaxation": {"source": "a calculated one from the Materials Project", "space_group": "I-43d", "cell": {"a": 9.316}, "sites": [["Gd", "16c", 0.0733, 0.0733, 0.0733], ["Sb", "12a", 0.375, 0, 0.25]]}}, "notes_on_the_results": {"notes": ["The states at the Fermi level are averaged over about 0.1 eV. Its bands overlap so little that this average may be what gives it most of them, so they and the Sommerfeld coefficient are only rough.", "The formation energy is relative to ferromagnetic hcp Gd and rhombohedral Sb.", "The relaxed crystal is itself among the listed phases, one from the Materials Project, and the Materials Project or the COD lists a sample in its space group.", "It has no gap, as the valence and conduction bands overlap, by at least 0.19 eV.", "With spin–orbit coupling it has no gap, as the valence and conduction bands, of both spins together, overlap by at least 0.13 eV. Without it there is none, as they overlap by at least 0.19 eV. The two overlaps come from different k-points, so a change in them needn't all be the coupling's.", "Its bands, in r²SCAN+rVV10, touch or overlap only slightly, and that functional can close a real gap.", "r²SCAN+rVV10 can choose the wrong magnetic order in a metal."]}, "run_times": {"relaxation_and_ground_state": ["r²SCAN+rVV10 single point, 10 runs (spin-polarised): from 16 s (14 atoms, 3×3×3 k-mesh) to 3.5 min (14 atoms, 5×5×5 k-mesh, light settings) on 4 vCPUs, summing to 13 min.", "r²SCAN+rVV10 single point, 2 runs (spin-polarised, light settings): 18 s (14 atoms, 6×6×6 k-mesh) and 69 s (28 atoms, 108 k-points) on 16 vCPUs (AMD EPYC).", "r²SCAN+rVV10 single point (28 atoms, 108 k-points, spin-polarised): 5 s on one H100 GPU.", "r²SCAN+rVV10 relaxation, 2 runs (14 atoms, spin-polarised): 28 s (4×4×4 k-mesh, 4 steps) and 59 s (5×5×5 k-mesh, 2 steps) on 4 vCPUs.", "r²SCAN+rVV10 relaxation (28 atoms, 54 k-points, spin-polarised, 5 steps): 1.8 min on 16 vCPUs (Intel Xeon).", "r²SCAN+rVV10 relaxation (14 atoms, 6×6×6 k-mesh, spin-polarised, 4 steps): 4 s on one H100 GPU.", "r²SCAN+rVV10 single point with band energies, 4 runs (14 atoms, 6×6×6 k-mesh, spin-polarised): from 14 s (bands at 2 k-points) to 93 s (bands at 98 k-points) on 16 vCPUs (Intel Xeon), summing to 3.5 min.", "r²SCAN+rVV10 single point with band energies (14 atoms, 6×6×6 k-mesh, bands at 29 k-points, spin-polarised): 5 s on one H100 GPU.", "r²SCAN+rVV10 single point with band energies, 2 runs (14 atoms, 6×6×6 k-mesh, spin-polarised): 66 s (bands at 18 k-points) and 6.2 min (bands at 98 k-points) on 4 vCPUs (Intel Xeon).", "r²SCAN+rVV10 single point with density of states (14 atoms, 4×4×4 k-mesh, 8×8×8 k-mesh for the density of states, spin-polarised): 65 s on 4 vCPUs (Intel Xeon 6975P-C).", "r²SCAN+rVV10+SOC single point with density of states (14 atoms, 4×4×4 k-mesh, 8×8×8 k-mesh for the density of states): 45 s on one H100 GPU.", "r²SCAN+rVV10+SOC single point with band energies (14 atoms, 4×4×4 k-mesh, bands at 15 k-points): 57 min on 4 vCPUs (Intel Xeon Platinum 8488C).", "Together these used 7.1 vCPU-hours and 59 s of an H100."]}}